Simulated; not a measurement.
{"formula": "HfPd2Zn3", "space_group": "P6/mmm", "property": "orbital make-up of the electronic states", "method": {"name": "r²SCAN, with Löwdin's projections of the states", "program": "our DFT code", "known_error": "In our tests on 61 crystals, our DFT code and VASP agreed within 0.05 eV on a centre and 1 point on a share nine times in ten, but another choice of orbitals often changes a share by 10 to 60% of itself, and typically moves a centre by 0.1 eV, or by 0.3 for an early metal's d and 0.7 for a metal's p."}, "notes": ["Our DFT code projects the states on free atoms' orbitals, made orthogonal by Löwdin's method, and our own script averages over energy, so counts and shares are approximate.", "A shell's centre is the mean energy of the middle 80% of its filled states, over all its element's atoms, and its marks are the means around their 10% and 90% points. Its count includes its share of the bonds, so a formally empty shell has one too.", "In our tests against measurement (in arXiv:1505.05245 and arXiv:2007.11150), r²SCAN put the d states of Zn and Cd 1.6 to 3.2 eV too high.", "Energies are from the Fermi level, and states are counted down to −12 eV, or −17 for Hf 5d and Zn 3d. A shell may have gaps between its marks, so its centre is a mean and needn't be a level. Weight in a distant band can pull a mark far out, and the centre too.", "Densities of states are of both spins, and are converged to about 5%, except beside narrow peaks and in dips. Those at the Fermi level are averaged over about 0.1 eV, so beside a steep edge they take in its tail.", "These states are calculated without spin–orbit coupling, which would split Hf 5d."], "caution": "Some of these results are doubtful; see the notes after them.", "values": {"filled_shells": {"Hf 5d": {"electrons_per_atom": 3.1, "centre_eV": -2.13, "lower_mark_eV": -5.8, "upper_mark_eV": -0.2}, "Pd 4d": {"electrons_per_atom": 9.4, "centre_eV": -3.59, "lower_mark_eV": -5.4, "upper_mark_eV": -2.1}, "Zn 3d": {"electrons_per_atom": 10.0, "centre_eV": -7.5, "lower_mark_eV": -8.1, "upper_mark_eV": -6.8}}, "states_at_the_fermi_level_per_eV_per_atom": 0.57, "mean_states_per_eV_per_atom_in_ranges_from_the_fermi_level": {"−1.5 to 0 eV": 0.44, "−0.3 to 0 eV": 0.53, "0 to 0.3 eV": 0.46, "0 to 1.5 eV": 0.33}, "shares_at_the_fermi_level_percent": {"Hf 5d": 48, "Pd 4d": 11, "Zn 3d": 1, "the rest": 40}, "states_at_the_fermi_level_per_eV_per_atom_of_its_element": {"Hf 5d": 1.65, "Pd 4d": 0.19, "Zn 3d": 0.014}}, "structure": {"cell": {"a": 5.013, "c": 4.325}, "sites": [["Hf", "1a", 0, 0, 0], ["Pd", "2c", "1/3", "2/3", 0], ["Zn", "3g", 0.5, 0, 0.5]], "relaxed_in": "r²SCAN", "starting_structure": "a calculated one from the Alexandria database"}, "ground_state": {"method": "r²SCAN", "program": "our DFT code", "energy_above_hull_meV_per_atom": 36, "magnetic_order": "none"}, "notes_on_the_results": {"notes": ["Within 1.5 eV of the Fermi level the density of states, per eV and atom and averaged over about 0.1 eV, is highest (0.57) at the Fermi level. Within 1.5 eV of the Fermi level it is lowest (0.23) at +0.55 eV.", "The rest of the states lies in shells that aren't named, such as most elements' outer s, or in no orbital, as between the atoms. At the Fermi level it is so large that the named shells are a poor description. Most metals' empty p shells aren't projected on, so their neighbours' counts and shares take in part of that weight."]}, "run_times": {"this_property": ["Our DFT code, r²SCAN single point with density of states (6 atoms, 8×8×8 k-mesh, 15×15×15 k-mesh for the density of states): 47 s on 4 vCPUs (Intel Xeon)."]}}